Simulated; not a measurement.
{"formula": "Rb3Ag3MgCl8", "space_group": "R-3m", "property": "spin–orbit splittings at the band edges", "method": {"name": "r²SCAN with spin–orbit coupling", "program": "dft", "known_error": "In our tests on 11 semiconductors with no atom heavier than tellurium, r²SCAN's split-off energies were typically 5% under the measured ones (in Carrier and Wei, arXiv:cond-mat/0403409), while its gaps are usually too narrow, and its spin splittings have had only one test against measurement (Sakano et al., arXiv:1205.3005)."}, "notes": ["The bands, and so the gap, were made self-consistent with spin–orbit coupling, with no atom moved.", "The crystal has an inversion, which with time reversal keeps every level twofold, so no band's spins are split.", "Coordinates of k are in the reciprocal axes of the conventional cell.", "The remaining notes are on the crystal's structure and ground state.", "r²SCAN+rVV10 puts Cu's and Ag's filled d levels too high, so such a compound's gap is typically 1 to 2 eV too narrow, and can close."], "structure": {"cell": {"a": 8.043, "c": 22.073}, "sites": [["Rb", "9d", 0.5, 0, 0.5], ["Ag", "9e", 0.5, 0, 0], ["Mg", "3a", 0, 0, 0], ["Cl", "6c", 0, 0, 0.2671], ["Cl", "18h", 0.1524, 0.8476, 0.0635]], "relaxed_in": "r²SCAN+rVV10", "starting_structure": "a calculated one from the Alexandria database"}, "values": {"r²SCAN_gap_without_the_coupling_eV": 3.37, "r²SCAN_gap_with_the_coupling_eV": 3.32, "valence_top_at": "zone-boundary point k = (0, 0, 1.5)", "conduction_bottom_at": "Γ", "valence_spin_splitting_meV": 0, "valence_spin_splitting_coefficient_α_eV_Å": 0, "conduction_spin_splitting_meV": 0, "conduction_spin_splitting_coefficient_α_eV_Å": 0}, "ground_state": {"method": "r²SCAN+rVV10", "program": "dft", "energy_above_hull_meV_per_atom": 69, "magnetic_order": "none"}, "notes_on_the_results": {"notes": ["Without the coupling, neither edge is a threefold level that lies clear of the other bands, so no split-off energy is given.", "The remaining notes are on the crystal's structure and ground state.", "The crystal's relaxation began in space group C2/m with 15 atoms in the primitive cell, and ended within 0.03 Å of the higher symmetry of space group R-3m."]}, "run_times": {"this_property": ["r²SCAN single point (15 atoms, 3×3×3 k-mesh): 14 s on 4 vCPUs (Intel Xeon).", "r²SCAN single point (15 atoms, 120 k-points): 18 s on 16 vCPUs (Intel Xeon).", "r²SCAN single point with band energies, 2 runs (15 atoms, 3×3×3 k-mesh): 12 s (bands at 47 k-points) and 15 s (bands at 74 k-points) on 16 vCPUs (Intel Xeon).", "r²SCAN+SOC single point with band energies (15 atoms, 3×3×3 k-mesh, with a search for the band edges over many further k-points): 24 s on 16 vCPUs (Intel Xeon).", "Together these used 19 vCPU-minutes."]}}